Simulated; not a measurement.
{"formula": "La3As2Te", "space_group": "Immm", "property": "electric field gradients and quadrupole couplings", "method": {"name": "r²SCAN+rVV10", "program": "dft", "known_error": "In our tests on 74 crystals, 83 quadrupole couplings of various elements lay typically 10% from the measured ones, and within 25% four times in five, though small ones can be far off."}, "notes": ["The gradients are for atoms at rest. Vzz is the tensor's principal value of largest size. A coupling is the size of eQVzz/h, for the isotope's tabulated quadrupole moment Q (Stone, IAEA, INDC(NDS)-0833, 2021). A site's number counts its element's sites in the structure's order.", "Spin–orbit coupling is left out, which can move the gradients at and beside Te. In our tests it moved some heavy elements' by next to nothing, and Bi's in Bi₂Se₃ by over half."], "caution": "Some of these results are doubtful; see the notes after them.", "structure": {"cell": {"a": 4.405, "b": 6.282, "c": 13.349}, "sites": [["La", "2a", 0, 0, 0], ["La", "4i", 0, 0, 0.3198], ["As", "4j", 0.5, 0, 0.1636], ["Te", "2d", 0.5, 0, 0.5]], "relaxed_in": "r²SCAN+rVV10", "starting_structure": "a guess, made by putting other elements into a known structure and scaling its cell"}, "values": {"sites": {"La1": {"Vzz_1e21_V_per_m2": 4.05, "asymmetry": 0.22, "isotope": "139La", "quadrupole_coupling_size_MHz": 20.2, "highest_NQR_line_MHz": 4.31}, "La2": {"Vzz_1e21_V_per_m2": -1.32, "asymmetry": 0.75, "isotope": "139La", "quadrupole_coupling_size_MHz": 6.58, "highest_NQR_line_MHz": 1.33}, "As": {"Vzz_1e21_V_per_m2": 2.26, "asymmetry": 0.39, "Vzz_axis": "along b (towards a neighbouring La)", "isotope": "75As", "quadrupole_coupling_size_MHz": 17.0, "highest_NQR_line_MHz": 8.7}, "Te": {"Vzz_1e21_V_per_m2": -4.36, "asymmetry": 0.0}}}, "ground_state": {"method": "r²SCAN+rVV10", "program": "dft", "energy_above_hull_meV_per_atom": 20, "magnetic_order": "none"}, "notes_on_the_results": {"notes": ["By Löwdin's projections, As's p orbital along the axis of Vzz holds 1.32 electrons, and the two across it 1.33 each on average. These counts move charge from anions to cations, so they compare only between sites with like neighbours, and to about 0.03 electron. In our tests an imbalance of under 0.2 electron followed the gradient poorly.", "At La1, La2 and Te, a coarser mesh of k-points may change the gradient by up to a quarter, or by 0.04 × 10²¹ V/m² where it is small.", "The remaining notes are on the crystal's structure and ground state.", "The crystal lies 20 meV per atom above another structure of this formula, one from OQMD in space group P-3m1."]}, "run_times": {"this_property": ["r²SCAN+rVV10 single point with electric field gradients, 2 runs (6 atoms): 14 s (1,080 k-points) and 20 s (2,560 k-points) on 16 vCPUs.", "r²SCAN+rVV10 single point (6 atoms, 480 k-points): 54 s on 4 vCPUs (Intel Xeon).", "Together these used 13 vCPU-minutes."]}}